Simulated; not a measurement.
{"formula": "Ca5Si3", "space_group": "I4/mcm", "property": "plasma frequency and Fermi velocity", "method": {"name": "r²SCAN", "program": "The DFT code and BoltzTraP2 26.3.1", "known_error": "In our tests on 28 metals, its plasma frequencies missed the measured ones by 13% in the median and were mostly too high, most of all in the magnets Fe and FeSn, at 1.7 and 2.6 times the measured."}, "notes": ["BoltzTraP2 interpolated the bands from 330 irreducible k-points. The sums over the Fermi surface are at 300 K, without spin–orbit coupling. The plasma frequency is Drude's, unscreened. All electrons are taken to have one mean free path λ, which isn't calculated. Correlations that make electrons heavier are left out."], "caution": "Some of these results are doubtful; see the notes after them.", "structure": {"cell": {"a": 7.644, "c": 14.761}, "sites": [["Ca", "4c", 0, 0, 0], ["Ca", "16l", 0.181, 0.681, 0.1391], ["Si", "4a", 0, 0, 0.25], ["Si", "8h", 0.3878, 0.8878, 0]], "relaxed_in": "r²SCAN", "starting_structure": "a measured one from the Crystallography Open Database"}, "values": {"plasma_frequency_eV": 0.83, "rms_fermi_velocity_1e5_m_per_s": 1.78, "resistivity_times_mean_free_path_1e-16_ohm_m2": 159, "lowest_plasma_frequency_eV": 0.75, "highest_plasma_frequency_eV": 0.87, "resistivity_times_mean_free_path_along_best_axis_1e-16_ohm_m2": 158, "resistivity_times_mean_free_path_along_worst_axis_1e-16_ohm_m2": 162}, "ground_state": {"method": "r²SCAN", "program": "dft", "energy_above_hull_meV_per_atom": 0, "magnetic_order": "none"}, "notes_on_the_results": {"notes": ["The plasma frequency is 0.87 eV in the ab plane and 0.75 along c, with a root mean square of 0.83.", "The resistivity times λ is 158 × 10⁻¹⁶ Ω m² in the ab plane and 162 along c, with a harmonic mean of 159.", "In this method it has few carriers, whose number rests on a slight overlap of the bands, so these figures are only rough."]}, "run_times": {"this_property": ["r²SCAN single point with band energies, 7 runs (16 atoms, 5×5×5 k-mesh): from 5 s (bands at 27 k-points) to 34 s (bands at 320 k-points) on 16 vCPUs (AMD EPYC), summing to 2.2 min.", "BoltzTraP2, band interpolation and Boltzmann transport, 4 runs (16 atoms, 6 bands): from 2 s (27 irreducible k-points) to 3 s (330 irreducible k-points) on 4 vCPUs (Intel Xeon), summing to 9 s.", "Together these used 36 vCPU-minutes."]}}